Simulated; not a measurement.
{"formula": "Sc2Co3Ga9", "space_group": "C2/c", "property": "plasma frequency and Fermi velocity", "method": {"name": "r²SCAN", "program": "The DFT code and BoltzTraP2 26.3.1", "known_error": "In our tests on 28 metals, its plasma frequencies missed the measured ones by 13% in the median and were mostly too high, most of all in the magnets Fe and FeSn, at 1.7 and 2.6 times the measured."}, "notes": ["BoltzTraP2 interpolated the bands from 8012 irreducible k-points. The sums over the Fermi surface are at 300 K, without spin–orbit coupling. The plasma frequency is Drude's, unscreened. All electrons are taken to have one mean free path λ, which isn't calculated. Correlations that make electrons heavier are left out."], "values": {"plasma_frequency_eV": 3.06, "rms_fermi_velocity_1e5_m_per_s": 3.58, "resistivity_times_mean_free_path_1e-16_ohm_m2": 20.5, "lowest_plasma_frequency_eV": 2.37, "highest_plasma_frequency_eV": 3.38, "resistivity_times_mean_free_path_along_best_axis_1e-16_ohm_m2": 17.4, "resistivity_times_mean_free_path_along_worst_axis_1e-16_ohm_m2": 30.8}, "structure": {"cell": {"a": 12.433, "b": 7.169, "c": 10.041, "beta": 114.36}, "sites": [["Sc", "8f", 0.1678, 0.0834, 0.2505], ["Co", "4c", 0.25, 0.25, 0], ["Co", "8f", 0.0856, 0.2436, 0.5004], ["Ga", "4e", 0, 0.3628, 0.25], ["Ga", "8f", 0.059, 0.0805, 0.9266], ["Ga", "8f", 0.1057, 0.4151, 0.0644], ["Ga", "8f", 0.1093, 0.3081, 0.7491], ["Ga", "8f", 0.2265, 0.4154, 0.4262]], "relaxed_in": "r²SCAN", "starting_structure": "a calculated one from the Alexandria database"}, "ground_state": {"method": "r²SCAN", "program": "dft", "energy_above_hull_meV_per_atom": 0, "magnetic_order": "none"}, "notes_on_the_results": {"notes": ["The plasma frequency is 3.38 eV along b, 3.31 at 3° from a and 2.37 at 3° from the normal to the ab plane, with a root mean square of 3.06. On their own k-mesh, these sums have 0.41 states per eV and atom at the Fermi level.", "The resistivity times λ is 17.4 × 10⁻¹⁶ Ω m² along b, 17.7 at 3° from a and 30.8 at 3° from the normal to the ab plane, with a harmonic mean of 20.5."]}, "run_times": {"this_property": ["r²SCAN single point with band energies, 23 runs (28 atoms, 144 k-points): from 44 s (bands at 60 k-points) to 6.8 min (bands at 891 k-points) on 16 vCPUs (Intel Xeon), summing to 86 min.", "BoltzTraP2, band interpolation and Boltzmann transport, 5 runs (28 atoms, 8 bands): from 2 s (60 irreducible k-points) to 42 s (2,844 irreducible k-points) on 4 vCPUs (AMD EPYC), summing to 55 s.", "BoltzTraP2, band interpolation and Boltzmann transport (28 atoms, 8 bands, 8,012 irreducible k-points): 2.8 min on 32 vCPUs (AMD EPYC).", "Together these used 25 vCPU-hours."]}}